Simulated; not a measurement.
{"film": "amorphous In–Ga–Zn oxide (In:Ga:Zn = 2:1:1)", "defect": "one added H", "series": "Added H atoms in amorphous In–Ga–Zn oxide (In:Ga:Zn = 2:1:1), from site to site", "method": "Plane-wave PAW DFT in our DFT code, at the one k-point (¼, ¼, ¼) and at the film's own fixed lattice. r²SCAN found the structures, with the middle of a smooth cutoff at 330 eV in the searches and then at 540 eV. HSE06, DD-PBE0 and HISS are single points at those structures, at 510 eV. DD-PBE0 has 1/ε∞ = 0.267 of exact exchange, by the film's calculated ε∞, and HISS is a double range-separated hybrid. An even number of electrons was relaxed without spin, and then tested for a lower magnetic state in r²SCAN, but in the hybrids only at saddles with a narrow gap. \"HSE06, relaxed\" is no single point, but has each structure converged again in HSE06. At each charge DFT relaxed starting structures about the site, and for a full shell that stayed there a learned potential proposed more. The lowest form at the site was taken, which needn't be the lowest in the cell. Where hops were searched, it then settled, step by step, into any lower minimum that it reaches with its electrons kept, either over less than 0.2 eV or, if that minimum is no hop away, by a way no higher than its lowest hop. Values are for the settled form unless they say otherwise. H was searched throughout one sphere, of radius 3.5 Å about an O, so its forms lie at different places. At +1 it's a hydroxyl. At −1 it was searched as H⁻ on metal, and separately as a hydroxyl beside two electrons that metals trap within 4.2 Å of the H, and a level takes the lower of those in each method unless it says otherwise. That second search mostly began by drawing two metals together as the O between them made way. It had no learned potential, hops or settling, so how fast its form arises is unknown, and charge 0 wasn't started from it. A hop moves an O or H by over 1.5 Å to another site, or changes what an H is bonded to. It keeps any trapped electrons at every minimum and saddle on its way, and in r²SCAN has a barrier back of at least 0.15 eV. Its barrier is r²SCAN's highest saddle over the start, with no zero-point energy or correction for images. Where it has several, those within 0.1 eV of that one were tested too, and some lower ones, as where its prefactor is large. Its rate adds the waiting time over any of them that lengthens the wait by a quarter or more in some method. An untested one may still be the slowest. A rate is along that one way, and counts no time in any minimum but the start. A hop's end may fall further. A single hop may be undone, so these aren't the activation energies of diffusion. Climbing-image nudged elastic bands (NEBs) ran towards the likeliest neighbouring minima. A saddle was sought at each hump, and any that converged was relaxed down both sides, until saddles, or NEBs with no hump, joined the two ends, or a few rounds had run. The lowest hops found are given, with each sort of end in turn. Rates are from harmonic transition-state theory with quantum modes and no thermal expansion, times Skodje and Truhlar's tunnelling factor for a parabolic barrier. A prefactor is one saddle's rate divided by exp(−barrier/kT), so it includes the zero-point energy, which the barrier leaves out. Every method's rate has r²SCAN's prefactor, in which any other mode within 15 cm⁻¹ of zero counts as 15. The modes are the whole cell's, at the lower cutoff. Structures and charges are r²SCAN's. In, Ga and Zn count as bonded to O within 2.65, 2.35 and 2.5 Å, and to H within 2.45, 2.2 and 2.25. A bond to O is broken or made if it passes that by 0.15 Å on both sides. Coordinates are in Å from the O, the vacant site, the H or the middle of two H.", "film's_making": "The film is modelled by 8 cubic, periodic and stoichiometric cells of 171 atoms, with no surface and no hydrogen of their own. A learned potential cooled each from a melt, at 10 K/ps from 1,900 to 700 K, at no pressure. r²SCAN relaxed the cells to zero pressure, though a cube keeps a shear stress of about 1 GPa, and aged them: it put a vacancy (neutral, and +2) or a proton at each O, or a hydride beside each metal atom, relaxed, undid that and relaxed again, and kept any form that was over 0.04 eV lower with no O–O or metal–metal bond. A wider search can still find lower ones. A sputtered or ALD film isn't made so, and its structure may differ.", "known_errors": "At 34 sites r²SCAN's search was repeated with twice the effort and another seed. Of their 50 lowest barriers, 37 stayed within 0.05 eV. The rest moved by a median of 24%, and three several-fold, mostly as the defect began in another form. At the full cutoff and with opposite finite differences, 12 hops' r²SCAN prefactors moved by 0.08 of a decade (root mean square; 20%), but the harmonic approximation itself wasn't tested. Converged again in cells eight times as large, in r²SCAN at the lower cutoff, 61 barriers moved by 0.10 eV (root mean square; 12% of their mean), and most where the defect rearranges the film widely. Nine more had saddles whose filled level lay over r²SCAN's conduction edge or within 0.3 eV of it, and at least four of those ionised. Even with their electrons kept at the defect, the nine fell by 25% on average (17% in HSE06 at those structures), and two by over 75%. At the same structures, 31 r²SCAN barriers differed in VASP by 0.05 eV (root mean square; 6%). Against the RPA at the same structures, 36 barriers of defects with H were on average 12% lower in r²SCAN, and 7 to 8% in HSE06 and DD-PBE0, while HISS's scattered by 12%. For 24 of bare vacancies, the root mean square difference was 5% in HSE06 and DD-PBE0, 10% in r²SCAN and 14% in HISS. ", "lab_check": "We found no measurement of single hops in a film, or of H⁻'s, so only H⁺'s long-range diffusion was tested. For H⁺ in crystalline In₂O₃, HSE06's diffusivity at 450 °C was 6 times the measured one, within our bar of 30 times, but its activation energy was 44% (0.21 eV) too high, which misses our bar of 25%. In amorphous InGaZnO₄, HSE06's diffusivity (a geometric mean of eight cells) was off from four measured ones by a factor of 12 (from the logarithms' root mean square), within the bar of 30, being about 12 times too low at 100 °C and 19 times too high at 400. Its activation energy was 54% (0.44 eV) over the slope through those four, which misses the bar of 25%, and the other methods' were 46 to 68% over. The search was widened after the first comparison, in which HSE06 had a factor of 14 and 61%. The four are from one study, by way of a later paper's figure, of films rich in H whose ratio we took to be 1:1:1, and don't lie on one line: deuterium's slope up to 200 °C is 0.89 eV, and H's from 300 °C is 1.29. In crystalline ZnO, where we set no bar as measured slopes disagree, HSE06's diffusivity at 300 °C was about 85 times two measured ones, which traps may lower. Models of films' anneals and transistors' drift that were built on like calculations have missed their tests against measurements.", "cell": {"atoms": "In36 Ga18 Zn18 O99", "side_Å": 13.19, "film's_density_g/cm³": 6.1}, "site": "cell 5, site 92, an O that was chosen at random, apart from its cell's others", "charges": [{"charge": "+1", "start": {"hydrogen_is": "a hydroxyl", "hydrogen": [{"nearest_O_Å": 0.997, "next_O_Å": 1.78, "between_those_O_Å": 2.77, "nearest_O's_metals": "In at 2.10 Å (5 O), In at 2.17 Å (5 O), In at 2.27 Å (6 O)", "Bader_charge_e": 0.61}]}, "search": "31 relaxations at neighbouring places, 49 NEBs and 66 saddles", "hops": [{"hop": "the proton moves to another O", "saddles_on_the_way": 2, "H_moves_Å": [1.8], "film's_change": {"furthest_move": "In by 1.23 Å", "move_over_0.5_Å": "1 In and 2 O", "bonds_broken": "2 In–O", "bonds_made": "1 In–O"}, "saddle": {"its_unstable_mode_moves_most": "H", "hydrogen": [{"nearest_O_Å": 1.137, "next_O_Å": 1.3, "between_those_O_Å": 2.42, "nearest_O's_metals": "Ga at 1.95 Å (4 O), In at 2.25 Å (6 O), In at 2.46 Å (6 O), In at 2.49 Å (5 O)", "Bader_charge_e": 0.63}], "atoms_within_3.5_Å_of_the_moving_H_xyz": "H 0.00 0.00 0.00; O -0.74 -0.16 -0.85; O 0.70 -0.14 1.09; In -0.56 -2.22 0.47; In 0.77 1.20 -2.28; Ga -2.54 0.59 -0.71; O 0.48 2.58 -0.86; Ga 2.53 0.06 1.24; In -0.57 0.44 2.72; O 2.39 0.04 -1.70; O -1.56 -1.35 2.09; O 1.03 -2.69 -0.73; In -1.23 -1.46 -2.61; O -2.46 2.16 0.11; Ga 2.51 -1.72 -1.28; In -0.67 3.15 0.77", "imaginary_wavenumber_cm⁻¹": 373}, "end": {"hydrogen_is": "a hydroxyl", "hydrogen": [{"nearest_O_Å": 0.988, "next_O_Å": 1.81, "between_those_O_Å": 2.8, "nearest_O's_metals": "Ga at 1.96 Å (4 O), In at 2.18 Å (6 O), In at 2.39 Å (5 O)", "Bader_charge_e": 0.62}]}, "end_over_the_start_eV": {"r²SCAN": 0.07, "HSE06": 0.12, "DD-PBE0": 0.13, "HISS": 0.15, "HSE06, relaxed": 0.12}, "barrier_eV": {"r²SCAN": 0.46, "HSE06": 0.51, "DD-PBE0": 0.52, "HISS": 0.6, "HSE06, relaxed": 0.51}, "barrier's_range_across_methods": {"eV": 0.14, "percent_of_their_mean": 27}, "zero-point_change_eV": -0.14, "rates": {"100 °C": {"prefactor_THz": 1100.0, "log10_of_the_rate_per_second": {"r²SCAN": 8.8, "HSE06": 8.2, "DD-PBE0": 8.0, "HISS": 6.9, "HSE06, relaxed": 8.2}, "range_in_decades": 1.9, "H's_rate_over_D's": 2.9}, "250 °C": {"prefactor_THz": 400.0, "log10_of_the_rate_per_second": {"r²SCAN": 10.2, "HSE06": 9.7, "DD-PBE0": 9.6, "HISS": 8.8, "HSE06, relaxed": 9.7}, "range_in_decades": 1.4, "H's_rate_over_D's": 2.2}, "400 °C": {"prefactor_THz": 240.0, "log10_of_the_rate_per_second": {"r²SCAN": 10.9, "HSE06": 10.6, "DD-PBE0": 10.5, "HISS": 9.9, "HSE06, relaxed": 10.6}, "range_in_decades": 1.1, "H's_rate_over_D's": 1.8}}}, {"hop": "the proton moves to another O", "saddles_on_the_way": 2, "at_the_highest": "H turns on its O", "H_moves_Å": [2.59], "film's_change": {"furthest_move": "O by 0.59 Å", "move_over_0.5_Å": "1 O"}, "saddle": {"its_unstable_mode_moves_most": "H", "hydrogen": [{"nearest_O_Å": 0.982, "next_O_Å": 1.87, "between_those_O_Å": 2.69, "nearest_O's_metals": "In at 2.10 Å (5 O), In at 2.25 Å (5 O), In at 2.36 Å (6 O)", "Bader_charge_e": 0.59}], "atoms_within_3.5_Å_of_the_moving_H_xyz": "H 0.00 0.00 0.00; O 0.81 0.52 -0.18; O -1.77 0.26 0.55; O -0.31 -2.08 -0.51; In -0.21 1.55 1.55; In 1.29 -0.83 -1.72; Ga -2.06 -1.33 -0.25; O -1.18 2.94 0.48; O 1.33 -2.23 1.88; In 2.85 1.62 0.25; Zn -2.78 1.75 -0.17; O 1.76 1.96 2.04; O -0.57 0.62 3.31", "imaginary_wavenumber_cm⁻¹": 460}, "end": {"hydrogen_is": "a hydroxyl", "hydrogen": [{"nearest_O_Å": 0.987, "next_O_Å": 1.8, "between_those_O_Å": 2.7, "nearest_O's_metals": "Ga at 1.85 Å (4 O), Zn at 1.98 Å (4 O), In at 2.60 Å (5 O)", "Bader_charge_e": 0.59}]}, "end_over_the_start_eV": {"r²SCAN": 0.42, "HSE06": 0.43, "DD-PBE0": 0.43, "HISS": 0.46, "HSE06, relaxed": 0.43}, "barrier_eV": {"r²SCAN": 0.72, "HSE06": 0.75, "DD-PBE0": 0.75, "HISS": 0.79, "HSE06, relaxed": 0.74}, "barrier's_range_across_methods": {"eV": 0.07, "percent_of_their_mean": 10}, "zero-point_change_eV": -0.06, "other_saddles_that_slow_it": [{"over_r²SCAN's_highest_eV": {"r²SCAN": -0.04, "HSE06": -0.03, "DD-PBE0": -0.02, "HISS": 0.01}, "imaginary_wavenumber_cm⁻¹": 694, "zero-point_change_eV": -0.14, "prefactor_THz": {"100 °C": 1200.0, "250 °C": 380.0, "400 °C": 210.0}}], "rates": {"100 °C": {"prefactor_THz": 73.0, "log10_of_the_rate_per_second": {"r²SCAN": 4.2, "HSE06": 3.8, "DD-PBE0": 3.7, "HISS": 3.2, "HSE06, relaxed": 3.8}, "range_in_decades": 1.0, "H's_rate_over_D's": 1.6}, "250 °C": {"prefactor_THz": 60.0, "log10_of_the_rate_per_second": {"r²SCAN": 6.9, "HSE06": 6.6, "DD-PBE0": 6.5, "HISS": 6.1, "HSE06, relaxed": 6.6}, "range_in_decades": 0.7, "H's_rate_over_D's": 1.5}, "400 °C": {"prefactor_THz": 57.0, "log10_of_the_rate_per_second": {"r²SCAN": 8.3, "HSE06": 8.1, "DD-PBE0": 8.1, "HISS": 7.7, "HSE06, relaxed": 8.1}, "range_in_decades": 0.6, "H's_rate_over_D's": 1.5}}, "notes": ["Its rates, and H's over D's (in r²SCAN), count the other saddle given too, while the barrier and the prefactor beside them are those of r²SCAN's highest alone. A height over it is from single points at both saddles, as the search left them, with spin tested only at a narrow gap. Relaxed HSE06 takes HSE06's."]}, {"hop": "the proton moves to another O", "saddles_on_the_way": 2, "H_moves_Å": [1.93], "film's_change": {"furthest_move": "O by 0.68 Å", "move_over_0.5_Å": "1 O"}, "saddle": {"its_unstable_mode_moves_most": "H", "hydrogen": [{"nearest_O_Å": 1.183, "next_O_Å": 1.24, "between_those_O_Å": 2.4, "nearest_O's_metals": "Ga at 1.94 Å (4 O), In at 2.22 Å (6 O), In at 2.39 Å (5 O), In at 2.48 Å (6 O)", "Bader_charge_e": 0.6}], "atoms_within_3.5_Å_of_the_moving_H_xyz": "H 0.00 0.00 0.00; O 0.87 -0.67 -0.44; O -0.71 0.97 0.31; In 0.19 1.34 -1.73; Ga -0.35 0.87 2.10; Ga 0.48 -2.45 0.23; O -1.62 0.35 -2.08; In 2.63 -0.19 0.83; O 1.46 1.01 2.19; In -2.79 0.68 -0.43; O -1.31 -2.68 0.27; O -1.02 -0.76 2.78; O 1.32 -2.15 1.79; O 1.53 2.79 -0.82; O 1.63 0.45 -2.97; In 2.20 -1.45 -2.27", "imaginary_wavenumber_cm⁻¹": 616}, "end": {"hydrogen_is": "a hydroxyl", "hydrogen": [{"nearest_O_Å": 0.992, "next_O_Å": 1.71, "between_those_O_Å": 2.61, "nearest_O's_metals": "Ga at 1.86 Å (4 O), In at 2.29 Å (5 O), In at 2.39 Å (6 O)", "Bader_charge_e": 0.59}]}, "end_over_the_start_eV": {"r²SCAN": 0.6, "HSE06": 0.63, "DD-PBE0": 0.64, "HISS": 0.71, "HSE06, relaxed": 0.63}, "barrier_eV": {"r²SCAN": 0.78, "HSE06": 0.82, "DD-PBE0": 0.84, "HISS": 0.94, "HSE06, relaxed": 0.82}, "barrier's_range_across_methods": {"eV": 0.16, "percent_of_their_mean": 19}, "zero-point_change_eV": -0.14, "rates": {"100 °C": {"prefactor_THz": 800.0, "log10_of_the_rate_per_second": {"r²SCAN": 4.4, "HSE06": 3.8, "DD-PBE0": 3.6, "HISS": 2.3, "HSE06, relaxed": 3.9}, "range_in_decades": 2.2, "H's_rate_over_D's": 3.3}, "250 °C": {"prefactor_THz": 310.0, "log10_of_the_rate_per_second": {"r²SCAN": 7.0, "HSE06": 6.6, "DD-PBE0": 6.4, "HISS": 5.5, "HSE06, relaxed": 6.6}, "range_in_decades": 1.6, "H's_rate_over_D's": 2.4}, "400 °C": {"prefactor_THz": 190.0, "log10_of_the_rate_per_second": {"r²SCAN": 8.5, "HSE06": 8.1, "DD-PBE0": 8.0, "HISS": 7.3, "HSE06, relaxed": 8.1}, "range_in_decades": 1.2, "H's_rate_over_D's": 2.0}}}], "notes": ["It also shifts to and from a neighbouring place, over less than 0.2 eV and with too low a barrier back to count as a hop."]}, {"charge": "−1", "start": {"hydrogen_is": "H on metal", "hydrogen": [{"nearest_O_Å": 2.455, "its_metals": "In at 1.75 Å (5 O), In at 1.88 Å (5 O)", "Bader_charge_e": -0.42}]}, "search": "22 relaxations at neighbouring places, 13 NEBs and 18 saddles", "ionising": "It can give electrons to the conduction band, as it becomes a hydroxyl. In r²SCAN the lowest such way found has its top 1.01 eV over the start. That is only an upper bound, and has no rate, since the band lies well over its true edge at this k-point.", "hops": [{"hop": "H moves among the metals", "saddles_on_the_way": 2, "H_moves_Å": [3.36], "film's_change": {"furthest_move": "O by 1.17 Å", "move_over_0.5_Å": "8 O, 1 In and 1 Ga", "bonds_broken": "3 In–O and 1 Zn–O", "bonds_made": "2 In–O"}, "saddle": {"its_unstable_mode_moves_most": "H", "hydrogen": [{"nearest_O_Å": 2.333, "its_metals": "In at 1.80 Å (4 O)", "Bader_charge_e": -0.45}], "atoms_within_3.5_Å_of_the_moving_H_xyz": "H 0.00 0.00 0.00; In -0.63 -1.52 0.73; Ga 0.31 -0.87 -2.11; O 0.80 0.85 -2.02; O -0.97 -1.90 -1.34; O 1.84 1.06 1.37; Zn 0.11 1.44 2.20; O 0.20 -0.66 2.56; In 2.23 1.62 -0.54; O -1.82 1.20 1.90; O 1.19 -2.61 0.89; In 2.37 -0.96 1.60; Zn -0.41 2.30 -2.01; O -2.58 -1.67 1.41; O 2.02 -1.73 -2.20", "imaginary_wavenumber_cm⁻¹": 113}, "end": {"hydrogen_is": "H on metal", "hydrogen": [{"nearest_O_Å": 2.534, "its_metals": "In at 1.76 Å (4 O)", "Bader_charge_e": -0.4}]}, "end_over_the_start_eV": {"r²SCAN": 0.83, "HSE06": 0.83, "DD-PBE0": 0.84, "HISS": 0.88, "HSE06, relaxed": 0.81}, "barrier_eV": {"r²SCAN": 1.01, "HSE06": 0.99, "DD-PBE0": 0.99, "HISS": 1.02, "HSE06, relaxed": 0.98}, "barrier's_range_across_methods": {"eV": 0.04, "percent_of_their_mean": 4}, "zero-point_change_eV": -0.03, "rates": {"100 °C": {"prefactor_THz": 25.0, "log10_of_the_rate_per_second": {"r²SCAN": -0.3, "HSE06": 0.0, "DD-PBE0": 0.0, "HISS": -0.4, "HSE06, relaxed": 0.1}, "range_in_decades": 0.6, "H's_rate_over_D's": 1.4}, "250 °C": {"prefactor_THz": 22.0, "log10_of_the_rate_per_second": {"r²SCAN": 3.6, "HSE06": 3.8, "DD-PBE0": 3.8, "HISS": 3.5, "HSE06, relaxed": 3.9}, "range_in_decades": 0.4, "H's_rate_over_D's": 1.3}, "400 °C": {"prefactor_THz": 20.0, "log10_of_the_rate_per_second": {"r²SCAN": 5.7, "HSE06": 5.9, "DD-PBE0": 5.9, "HISS": 5.6, "HSE06, relaxed": 5.9}, "range_in_decades": 0.3, "H's_rate_over_D's": 1.2}}}, {"hop": "H moves among the metals", "saddles_on_the_way": 2, "H_moves_Å": [3.58], "film's_change": {"furthest_move": "O by 1.22 Å", "move_over_0.5_Å": "3 O", "bonds_broken": "1 In–O and 1 Zn–O", "bonds_made": "1 In–O"}, "saddle": {"its_unstable_mode_moves_most": "H", "hydrogen": [{"nearest_O_Å": 2.113, "its_metals": "In at 1.78 Å (4 O), Zn at 2.03 Å (4 O), Ga at 2.07 Å (4 O)", "Bader_charge_e": -0.42}], "atoms_within_3.5_Å_of_the_moving_H_xyz": "H 0.00 0.00 0.00; In -1.67 -0.61 -0.15; Zn 1.01 -0.55 1.68; Ga 1.20 -0.91 -1.42; O 0.38 1.27 1.64; O -0.48 -1.54 -1.68; O 2.23 -0.70 0.07; Ga 0.53 2.63 0.40; O -2.32 1.42 0.12; O 1.74 0.75 -2.17; O -1.83 -1.28 1.89; In -1.48 1.59 2.41; O -0.15 3.01 -1.22; In -2.03 2.20 -1.81", "imaginary_wavenumber_cm⁻¹": 212}, "end": {"hydrogen_is": "H on metal", "hydrogen": [{"nearest_O_Å": 2.377, "its_metals": "Zn at 1.85 Å (4 O), In at 1.92 Å (5 O)", "Bader_charge_e": -0.46}]}, "end_over_the_start_eV": {"r²SCAN": 0.62, "HSE06": 0.68, "DD-PBE0": 0.7, "HISS": 0.86}, "barrier_eV": {"r²SCAN": 1.65, "HSE06": 1.7, "DD-PBE0": 1.73, "HISS": 1.9, "HSE06, relaxed": 1.7}, "barrier's_range_across_methods": {"eV": 0.26, "percent_of_their_mean": 15}, "zero-point_change_eV": -0.05, "rates": {"100 °C": {"prefactor_THz": 33.0, "log10_of_the_rate_per_second": {"r²SCAN": -8.7, "HSE06": -9.4, "DD-PBE0": -9.8, "HISS": -12.2, "HSE06, relaxed": -9.4}, "range_in_decades": 3.5, "H's_rate_over_D's": 1.4}, "250 °C": {"prefactor_THz": 26.0, "log10_of_the_rate_per_second": {"r²SCAN": -2.4, "HSE06": -3.0, "DD-PBE0": -3.2, "HISS": -4.9, "HSE06, relaxed": -2.9}, "range_in_decades": 2.5, "H's_rate_over_D's": 1.3}, "400 °C": {"prefactor_THz": 23.0, "log10_of_the_rate_per_second": {"r²SCAN": 1.0, "HSE06": 0.6, "DD-PBE0": 0.4, "HISS": -0.9, "HSE06, relaxed": 0.7}, "range_in_decades": 1.9, "H's_rate_over_D's": 1.3}}, "notes": ["At the end, relaxing in HSE06 led to another structure, with a move of 0.8 Å, so that has no value."]}]}], "note_on_the_runs": "A run of rough relaxations has up to four, with the time of all and the steps of the longest.", "run_times": ["rough r²SCAN relaxations of a search, in our DFT code, 14 runs (172 atoms): 130 to 617 s each on 8 vCPUs (AMD EPYC, Intel Xeon).", "rough r²SCAN bands, with their saddles and descents, in our DFT code, 62 runs (172 atoms): 160 to 3,061 s each on 8 vCPUs (AMD EPYC, Intel Xeon).", "r²SCAN saddle search and single point, in our DFT code, 6 runs (172 atoms): 271 to 367 s each on 8 vCPUs (AMD EPYC).", "single points in HSE06, DD-PBE0, HISS, with the search for lower states, in our DFT code, 10 runs (172 atoms): 39 to 76 s each on one H200.", "HSE06 saddle search and single point, in our DFT code, 4 runs (172 atoms): 29 to 35 s each on one H200.", "r²SCAN relaxation and single point, in our DFT code, 5 runs (172 atoms): 221 to 304 s each on 8 vCPUs (AMD EPYC).", "HSE06 relaxation and single point, in our DFT code, 5 runs (172 atoms): 24 to 38 s each on one H200.", "the whole cell's rough r²SCAN force constants, by finite differences, in our DFT code, 7 runs (172 atoms): 176 to 211 s each on one H200.", "HSE06 saddle search and single point, in our DFT code (172 atoms): 40 s on one H100.", "the whole cell's rough r²SCAN force constants, by finite differences, in our DFT code, 2 runs (172 atoms): 221 to 243 s each on one H100.", "single points in r²SCAN, HSE06, DD-PBE0, HISS, with the search for lower states, in our DFT code, 4 runs (172 atoms): 53 to 80 s each on one H100."]}